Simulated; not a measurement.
{"material": "A free film of rutile (P4₂/mnm) GeO2 with (110) faces, 4 layers of cations thick, in a 2×1 cell, at its crystal's own lattice, with 2 × (H2O taken up) on each face of the cell", "series": ["A free film of a compound in the phase rutile (P4₂/mnm) with (110) faces, 4 layers of cations thick, in a 2×1 cell, at its crystal's own lattice, with 2 × (H2O taken up) on each face of the cell. What changes is the compound.", "A free film of rutile (P4₂/mnm) GeO2 with (110) faces, 4 layers of cations thick, in a 2×1 cell, at its crystal's own lattice, with n × (H2O taken up) on each face of the cell. What changes is the number n.", "A free film of rutile (P4₂/mnm) GeO2 with (110) faces, 4 layers of cations thick, in a 2×1 cell, at its crystal's own lattice, with both faces ended alike. What changes is the ending."], "method": "Plane-wave PAW DFT in VASP 6.6.1, with static nuclei and a 600 eV cutoff, on a neutral periodic film of Ge16O36H8 with 14 Å of vacuum and a dipole correction. It was cut from the crystal's r²SCAN+rVV10 structure (indexed on a cell of 4.404, 4.404 and 2.875 Å at 90.0°, 90.0° and 90.0°), with a face of 5.749 × 6.228 Å at 90.0°. Energies are on a 3×3 k-mesh. Levels are on a 3×4 one with Γ, which can miss a band's edge, and so are HSE06's energies, as differences from r²SCAN+rVV10's. One-shot HSE06 is HSE06's energy and levels on r²SCAN+rVV10's orbitals, without self-consistency. There is no vibrational energy, substrate or electrode. The learned potential PET-MAD, with an electrostatic term of ours, relaxed 543 arrangements of a face on 1 cut of the crystal, with the inside held, and then 48 whole films. It also relaxed 3 starts made from the forms that like films take at another thickness or strain, in a smaller cell or in a like compound. With steps from PET-MAD, r²SCAN+rVV10 relaxed 3 structures, and this is the lowest that keeps the phase. The others ended +0.05 and +0.08 eV from it. No larger cell was searched, and no other phase unless this film or a like one fell into it. Its cations were cut only as they can be in the face's smallest cell. Every atom was free, with no symmetry. The other functionals' values are single points on that structure and on its crystal's. By our own marks, a film keeps its phase if at most a twentieth of its middle layers' bonds break, as few are new, and as vectors they lie within 0.35 Å of the crystal's on average. A bond that moves by over 1.2 Å counts as broken.", "known_errors": ["r²SCAN+rVV10's adsorption energies of water, with no vibrations, against 10 heats measured on oxides' powders: 39% off on average (our mark is 25%), and 10 are too large in size; the changes between them are 59% off (mark 50%), and 26 of 33 go the right way. This missed our marks.", "r²SCAN+rVV10's adsorption energies of water and ammonia, with no vibrations, against 6 from thermal desorption off single faces of TiO2 and MgO: 24% off on average (our mark is 25%), and 5 are too large in size; the changes between them are 40% off (mark 50%), and 6 of 6 go the right way. This met our marks.", "r²SCAN+rVV10's surface energies with water, against 7 measured on powders: 62% off on average (our mark is 25%), and 0 are too large in size; the changes between them are 92% off (mark 50%), and 13 of 17 go the right way. This missed our marks.", "The crystals' ionisation energies in HSE06, one-shot or self-consistent, against 9 from photoemission on oxides and GaN: 7% off on average (our mark is 10%), and 3 are too large in size; the changes between them are 71% off (mark 50%), and 24 of 27 go the right way. This missed our marks.", "A search with twice the effort, from another seed, found a lower form, by over 0.02 J/m², in 3 of 34 films with an ending or moved ions that keep their phase. The largest gain was 0.09 J/m², or 8% of their mean surface energy.", "The records give the forms so found, but a film with no such start may have missed as much.", "With hydrogen on the faces, the levels depend on which of several nearly tied arrangements is lowest. In 33 of our first 94 watered films with several forms, those within 0.1 eV of each other differed by over 0.5 eV in the vacuum's step, and by up to 1.9 eV, or 30% of an ionisation energy.", "In PBEsol, Quantum ESPRESSO's energies for each area differ from VASP's by 1.1% on average, in 82 of our bare films.", "On average over the 15 of our bare GeO2 films that had both, one-shot HSE06 differs from self-consistent HSE06 by 0.5% in the energy for each area, +0.01 eV (+0.1%) in the ionisation energy and -0.02 eV (-0.6%) in the gap."], "thickness_at_the_crystal's_density_nm": 1.25, "r²SCAN+rVV10_phase": "Of the 60 bonds that its middle has as cut, it has broken 0, and it has made 0 new. As vectors they lie 0.07 Å from the crystal's. The coordination there is 6.0. So it keeps its phase.", "energies": {"about": "The film's energy over that of its crystal and the gases, for the area of its two faces, so it's their mean. The cell takes up 4 H2O, as free molecules at 0 K.", "surface_energy_J_per_m2": {"r²SCAN+rVV10": -0.046, "r²SCAN": -0.143, "PBEsol": -0.266, "LDA": -0.423, "one-shot HSE06": -0.084}, "the_compound's_usual_phase": "rutile (P4₂/mnm)", "the_film's_energy_over_that_phase's_crystal_and_the_gases_meV_per_cation": {"r²SCAN+rVV10": -12.8, "r²SCAN": -39.8, "PBEsol": -74.2, "LDA": -118.0, "one-shot HSE06": -23.4}, "coverage": "5.59 × (H2O taken up) per nm²", "energy_of_the_change_from_the_bare_film_eV": {"for": "each (H2O taken up)", "r²SCAN+rVV10": -1.641, "r²SCAN": -1.452, "PBEsol": -1.413, "LDA": -1.898, "one-shot HSE06": -1.241, "methods_agree_on_the_sign": "yes"}}, "r²SCAN+rVV10_stress": {"about": "The film's stress beyond its crystal's, as the mean of its two faces. It's positive where a face would shrink, and x is along the cell's first axis.", "surface_stress_N_per_m": {"xx": -0.21, "yy": 1.75, "xy": 0.09}}, "levels_eV": {"the_top's_vacuum_over_the_bottom's": {"r²SCAN+rVV10": 0.0, "r²SCAN": 0.0, "PBEsol": 0.0, "LDA": 0.0}, "about_the_edges": "Against the vacuum beside each face. The film's own edges are its last filled and first empty levels, wherever in the film they lie. The crystal's edges are those of the bulk, placed by the mean potential at the middle layers' cations, so they leave out surface states and confinement.", "the_film's_own_edges": {"r²SCAN+rVV10": {"top": {"ionisation_energy": 7.17, "electron_affinity": 4.23}, "bottom": {"ionisation_energy": 7.17, "electron_affinity": 4.23}, "gap": 2.94}, "one-shot HSE06": {"top": {"ionisation_energy": 8.07, "electron_affinity": 3.92}, "bottom": {"ionisation_energy": 8.07, "electron_affinity": 3.92}, "gap": 4.16}}, "the_crystal's_edges": {"r²SCAN+rVV10": {"top": {"ionisation_energy": 6.99, "electron_affinity": 4.52}, "bottom": {"ionisation_energy": 6.99, "electron_affinity": 4.53}, "gap": 2.46}, "one-shot HSE06": {"top": {"ionisation_energy": 7.89, "electron_affinity": 4.21}, "bottom": {"ionisation_energy": 7.89, "electron_affinity": 4.21}, "gap": 3.68}}, "change_in_the_crystal's_ionisation_energy_from_the_bare_film_as_the_faces'_mean": {"r²SCAN+rVV10": -1.55, "one-shot HSE06": -1.54, "methods_agree_on_the_sign": "yes"}}, "r²SCAN+rVV10_structure": {"about": "Coordinations are Hoppe's effective ones, with their weighted bond lengths. An anion's charge is Bader's, with its hydrogens'. A face's anions are those down to 1.2 Å under its outer layer of cations.", "space_group_within_0.05_A": "P-1", "its_cut_leaves_two_like_faces": true, "the_crystal": {"coordination": 6.0, "bond_A": 1.887, "bader_charge_e": 2.6, "anions": ["8 O on 3 cations at 1.89 Å, -1.30 e"]}, "layers_of_cations_from_the_top": {"coordination": [6.0, 6.0, 6.0, 6.0], "bond_A": [1.894, 1.888, 1.888, 1.894], "bader_charge_e": [2.57, 2.59, 2.59, 2.57]}, "spacings_between_them_A": [3.115, 3.112, 3.115], "their_changes_from_the_crystal's_percent": [0.0, -0.1, 0.0], "each_face's_anions_and_any_foreign_ones_inside": {"top": ["4 O on 3 cations at 1.90 Å, -1.30 e", "2 OH on 1 cation at 1.86 Å, -0.64 e", "2 OH on 2 cations at 1.93 Å, -0.61 e"], "bottom": ["4 O on 3 cations at 1.90 Å, -1.30 e", "2 OH on 1 cation at 1.86 Å, -0.64 e", "2 OH on 2 cations at 1.93 Å, -0.61 e"]}, "cell_A": [[5.749, 0.0, 0.0], [0.0, 6.228, 0.0], [0.0, 0.0, 27.8]], "fractional_positions": {"H": "0.3606 0.5355 0.7488; 0.8606 0.5355 0.7488; 0.0012 0.8470 0.7274; 0.5012 0.8469 0.7274; 0.9986 0.6537 0.2726; 0.4986 0.6537 0.2726; 0.6393 0.9652 0.2512; 0.1392 0.9652 0.2512", "O": "0.0087 0.5769 0.7348; 0.5087 0.5769 0.7348; 0.0002 0.9953 0.7126; 0.5002 0.9953 0.7126; 0.7507 0.3165 0.6732; 0.2507 0.3166 0.6732; 0.7490 0.7104 0.6621; 0.2490 0.7104 0.6621; 0.5000 0.0267 0.6238; 0.0000 0.0267 0.6238; 0.0000 0.4931 0.6003; 0.5000 0.4931 0.6003; 0.2500 0.8096 0.5579; 0.7499 0.8096 0.5579; 0.7499 0.1975 0.5535; 0.2499 0.1975 0.5535; 0.4999 0.5097 0.5131; 0.9999 0.5097 0.5131; 0.9999 0.9912 0.4869; 0.4999 0.9912 0.4869; 0.2499 0.3035 0.4465; 0.7499 0.3035 0.4465; 0.7499 0.6914 0.4421; 0.2499 0.6914 0.4421; 0.4998 0.0078 0.3997; 0.9998 0.0078 0.3997; 0.9999 0.4742 0.3762; 0.4999 0.4742 0.3762; 0.7508 0.7904 0.3379; 0.2508 0.7904 0.3379; 0.7491 0.1843 0.3268; 0.2490 0.1843 0.3268; 0.4996 0.5054 0.2874; 0.9996 0.5054 0.2874; 0.4911 0.9238 0.2652; 0.9911 0.9238 0.2652", "Ge": "0.0003 0.5159 0.6695; 0.5003 0.5159 0.6695; 0.7501 0.0136 0.6665; 0.2500 0.0136 0.6665; 0.2499 0.5028 0.5568; 0.7499 0.5028 0.5568; 0.4999 0.0041 0.5551; 0.0000 0.0041 0.5551; 0.9999 0.4969 0.4449; 0.4999 0.4969 0.4449; 0.2499 0.9982 0.4432; 0.7499 0.9982 0.4432; 0.2498 0.4872 0.3335; 0.7498 0.4872 0.3335; 0.9994 0.9849 0.3305; 0.4994 0.9849 0.3305"}}, "run_times": ["a crystal's r²SCAN+rVV10 relaxation in VASP, with steps from PET-MAD (6 atoms): 347 s on 16 vCPUs (AMD EPYC).", "a search of the faces with the learned potential PET-MAD, 5 runs (24 to 60 atoms): 70 to 320 s each on 16 vCPUs (AMD EPYC, Intel Xeon).", "a film's r²SCAN+rVV10 relaxation in VASP, with steps from PET-MAD (24 atoms): 463 s on 16 vCPUs (AMD EPYC).", "a film's r²SCAN+rVV10 relaxation in VASP, with steps from PET-MAD, 3 runs (60 atoms): 489 to 1,098 s each on 32 vCPUs (AMD EPYC).", "relaxations with the learned potential PET-MAD, 2 runs (60 atoms): 26 to 40 s each on 8 vCPUs (AMD EPYC, Intel Xeon).", "a film's single points in VASP, in r²SCAN+rVV10, r²SCAN, PBEsol and the LDA, with Bader's charges by critic2 (60 atoms): 1,403 s on 32 vCPUs (AMD EPYC).", "a film's one-shot HSE06 single point in VASP, after one in r²SCAN+rVV10 (60 atoms): 1,229 s on 32 vCPUs (AMD EPYC).", "a crystal's single points in VASP, in r²SCAN+rVV10, r²SCAN, PBEsol and the LDA, with Bader's charges by critic2, 2 runs (6 to 12 atoms): 170 to 456 s each on 8 vCPUs (AMD EPYC, Intel Xeon).", "a crystal's one-shot HSE06 single point in VASP, after one in r²SCAN+rVV10, 3 runs (6 to 12 atoms): 287 to 627 s each on 16 vCPUs (AMD EPYC, Intel Xeon).", "a crystal's single points in VASP, in r²SCAN+rVV10, r²SCAN, PBEsol and the LDA, with Bader's charges by critic2 (6 atoms): 267 s on 16 vCPUs (AMD EPYC).", "a film's single points in VASP, in r²SCAN+rVV10, r²SCAN, PBEsol and the LDA, with Bader's charges by critic2 (24 atoms): 715 s on 16 vCPUs (Intel Xeon).", "a film's one-shot HSE06 single point in VASP, after one in r²SCAN+rVV10 (24 atoms): 902 s on 16 vCPUs (AMD EPYC).", "a molecule's r²SCAN+rVV10 relaxation in VASP, and its single points in the other functionals (3 atoms): 457 s on 16 vCPUs (AMD EPYC)."]}